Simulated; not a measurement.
{"formula": "RuAl2", "space_group": "Fddd", "property": "point defect", "of": {"defect": "Ru vacancy"}, "method": {"name": "HSE06 supercell at one k-point, with the atoms held where r²SCAN left them after a search in PBEsol, and corrected for its size", "program": "VASP 6.6.1, with our DFT code for the band gap and the permittivities, and pydefect 0.10.1 for the correction", "known_error": "This sort of defect wasn't checked systematically, but donors' levels deeper than 0.1 eV were 0.3 eV from measured ones on average, and anion vacancies' 0.5 eV."}, "notes": ["Charges from +2 to −2 were calculated, in a supercell of 72 atoms whose images lie 9.9 Å apart. There, at one mean-value k-point, away from Γ, VASP relaxed eleven defect structures with PBEsol, and then, with r²SCAN, the best at each charge that the defect held. A relaxation stops, often at its first step in the second functional, once it is predicted to gain under 4 meV more in the first or 8 meV in the second, and that gain is counted. One that runs out of steps may have up to 50 meV left. The size correction (after Kumagai and Oba) uses a static permittivity of 31 to 59 by axis.", "The remaining notes are on the crystal's structure and ground state.", "In an intermetallic compound, boride, carbide or silicide of a transition metal, the gap in r²SCAN can be too wide as well as too narrow."], "caution": "Some of these results are doubtful; see the notes after them.", "values": {"host_band_gap_eV": 0.59}, "structure": {"origin_choice": 2, "cell": {"a": 4.707, "b": 7.979, "c": 8.783}, "sites": [["Ru", "8a", 0.125, 0.125, 0.125], ["Al", "16f", 0.125, 0.454, 0.125]], "relaxed_in": "r²SCAN", "starting_structure": "a calculated one from the Materials Project"}, "ground_state": {"method": "r²SCAN", "program": "our DFT code", "energy_above_hull_meV_per_atom": 0, "magnetic_order": "none"}, "notes_on_the_results": {"notes": ["VASP then ran HSE06 on three of the defect's structures and on the perfect cell, with the atoms held. Those are the states that were stable in r²SCAN or might become so, and the hybrid hasn't tested any other charge. The valence-band top is the perfect cell's highest level, moved by r²SCAN's step from its k-point to the true top, and the gap of 0.6 eV is HSE06's by our DFT code.", "A charge of −2 isn't counted, since its last carriers are probably the band's own, which only so small a cell holds near the defect.", "As the Fermi level rises through the gap, the defect's charge seems to go from +2 to 0, then −2. (+2/0) isn't settled: at a charge of +1, its electron might trap itself in so polar a crystal, and no distortion that would trap it was calculated. Whatever that state's energy, the charges +2 and 0 cross 0.11 eV above the valence-band top and 0.48 eV below the conduction-band bottom. The charge of 0 may not be stable at all, since the state at a charge of +1 may lie lower. (0/−2) isn't settled: at a charge of −1, its hole might trap itself in so polar a crystal, and no distortion that would trap it was calculated. Whatever that state's energy, the charges 0 and −2 cross 0.54 eV above the valence-band top and 0.05 eV below the conduction-band bottom. The charge of 0 may not be stable at all, since the state at a charge of −1 may lie lower.", "Counting from the valence-band top, the study from r²SCAN's energies, in the same gap, has (+2/0) unsettled at 0.08 eV. Not all of that study's levels are settled.", "At a charge of 0, its 10 nearest Al (at first 2.57 to 2.72 Å away) move by under 0.05 Å on average. At a charge of −2, its 10 nearest Al (at first 2.57 to 2.72 Å away) move about 0.05 Å inwards. At a charge of +2, its 10 nearest Al (at first 2.57 to 2.72 Å away) move about 0.05 Å outwards.", "At a charge of −2 a carrier has a wide orbital, which in so small a cell gains up to 0.13 eV too much by exchange with itself, so it may be bound that much less."]}, "run_times": {"this_property": ["Our DFT code, r²SCAN single point (6 atoms, 5×5×5 k-mesh): 5 s on 4 vCPUs (AMD EPYC).", "Our DFT code, HSE06 single point with band energies (6 atoms, 180 k-points, bands at 7 k-points): 73 s on 16 vCPUs (AMD EPYC).", "Our DFT code, r²SCAN single point with band energies (6 atoms, 256 k-points, bands at 4 k-points): 7 s on 4 vCPUs (AMD EPYC).", "Our DFT code, r²SCAN DFPT Γ-point phonons, permittivity and Born charges with their ground state (6 atoms, 256 k-points, further k-points of its own for the field's response): 17 s on 16 vCPUs (AMD EPYC).", "pydefect, finite-size charge corrections, 15 runs: 2 to 7 s each on 4 vCPUs, summing to 51 s.", "Its runs, timed or not, include those on the perfect crystal, and the semilocal search for the defect's structures."]}}